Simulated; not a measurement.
{"material": "amorphous Ge₃₅Te₄₆Se₁₉", "nominal_atomic_percent": {"Ge": 35.0, "Se": 19.0, "Te": 46.0}, "how_its_cells_were_made": "A learned potential (a NEP) cooled 6 melts of about 100 atoms (starting temperature 1200 K) at 0.7 K/ps, under 0.3 GPa, and another, PET-MAD, annealed them. VASP, in r²SCAN+rVV10 without spin, then relaxed each glass's atoms and volume at 0 K. The melts were cooled under a load, which was chosen to bring six trial glasses near their measured densities. So fast a quench leaves more disorder than a real glass has, and the composition may really crystallise or unmix.", "cell": "Number 3 of 6. One cell's values scatter about the glass's.", "atoms_in_the_cell": {"Ge": 35, "Se": 19, "Te": 46}, "structure": {"method": "A learned potential's quench, last relaxed in r²SCAN+rVV10 by our DFT code.", "cubic_cell_side_angstrom": 14.855, "positions_angstrom": {"Ge": [[9.94, 4.47, 4.42], [4.32, 13.27, 7.04], [8.72, 4.71, 8.21], [10.33, 2.83, 8.06], [9.12, 2.18, 3.27], [9.59, 8.25, 6.53], [11.91, 3.82, 13.74], [2.04, 4.47, 4.01], [14.05, 9.36, 0.43], [1.64, 7.71, 5.99], [6.5, 0.85, 12.98], [12.66, 1.2, 1.39], [3.67, 9.39, 9.25], [3.76, 0.75, 9.72], [7.51, 4.88, 0.75], [1.4, 10.29, 14.76], [4.38, 14.1, 12.82], [9.7, 11.86, 6.27], [8.62, 6.23, 13.8], [2.07, 7.45, 1.89], [14.06, 13.03, 13.92], [5.31, 5.83, 2.9], [7.16, 0.81, 0.67], [5.8, 3.75, 10.78], [0.05, 13.11, 7.17], [14.28, 7.86, 10.03], [12.34, 6.05, 7.0], [4.47, 12.18, 1.02], [5.62, 8.43, 0.11], [7.82, 11.41, 14.41], [13.63, 4.1, 10.56], [2.37, 5.64, 9.65], [1.52, 1.1, 6.04], [8.22, 13.2, 3.41], [6.45, 10.32, 7.18]], "Se": [[1.91, 5.1, 1.7], [4.07, 13.28, 9.5], [14.15, 3.75, 12.85], [7.18, 5.48, 9.86], [10.14, 10.14, 7.87], [6.39, 3.27, 13.03], [3.77, 4.8, 11.39], [10.12, 6.71, 8.34], [5.11, 4.75, 0.78], [6.02, 1.71, 9.62], [0.84, 12.38, 9.32], [1.38, 7.16, 11.17], [7.7, 6.11, 2.82], [12.57, 6.2, 10.42], [11.62, 3.59, 6.18], [8.83, 2.79, 0.82], [11.52, 1.47, 14.17], [4.2, 14.47, 0.44], [0.51, 5.52, 5.48]], "Te": [[0.74, 3.71, 8.94], [2.27, 11.29, 2.12], [13.17, 11.7, 5.72], [13.41, 7.47, 13.62], [11.76, 5.13, 1.12], [5.98, 11.67, 3.04], [9.93, 4.56, 12.19], [2.65, 8.05, 14.25], [8.11, 9.49, 1.34], [12.94, 14.27, 11.89], [7.14, 8.26, 5.73], [3.67, 6.95, 7.8], [14.45, 8.69, 7.61], [6.66, 1.05, 3.25], [9.29, 10.87, 12.35], [11.81, 2.24, 10.13], [0.04, 14.82, 0.79], [13.99, 13.14, 3.56], [12.4, 11.34, 0.22], [7.7, 4.55, 5.89], [3.6, 1.96, 7.37], [14.19, 0.78, 7.38], [10.99, 0.08, 3.08], [11.1, 13.94, 6.88], [7.89, 12.77, 10.92], [1.44, 12.08, 12.93], [8.85, 0.29, 11.97], [7.26, 12.75, 6.46], [3.87, 10.56, 6.7], [13.54, 3.43, 2.41], [14.62, 8.36, 2.78], [10.13, 8.15, 14.8], [5.25, 10.88, 13.65], [13.2, 12.35, 9.91], [8.99, 13.56, 0.77], [2.59, 1.12, 11.97], [11.31, 7.45, 4.81], [6.41, 9.63, 9.65], [1.41, 1.97, 3.6], [10.08, 11.09, 3.87], [13.22, 9.55, 11.73], [4.48, 4.37, 4.89], [4.14, 8.15, 3.3], [6.64, 7.42, 12.66], [2.05, 13.46, 5.42], [8.85, 0.81, 7.44]]}}, "density": {"method": "The volume that VASP's r²SCAN+rVV10 gave after the learned potential's quench.", "known_error": "It was about 4% under the measured density in 32 chalcogenide glasses and films.", "g_per_cm3": 5.02}, "thermal_conductivity": {"method": "Calculated by the harmonic theory of Allen and Feldman, in r²SCAN+rVV10 without spin, by our plane-wave PAW DFT code. That relaxed the cell's atoms again at its volume, to 0.003 eV/Å, and found its force constants by perturbation theory, at 300 eV and Γ. They were interpolated to 4×4×4 wavevectors, with the long-ranged forces of the Born charges. A mode's diffusivity sums its couplings to the others by the heat flux, and we gave that sum's delta function a Gaussian's standard deviation of 0.31 meV, which is four spacings of the lower half of the modes. The modes have Bose–Einstein statistics, and the structure is frozen at every temperature. Anharmonicity, the long free paths of sound waves, any electrons' heat and a film's interfaces are left out.", "known_error": "It usually reads low, and it failed its check on changes. For about 35 chalcogenide glasses and films at room temperature, it gave a median of about 0.75 of the measured value, and 0.6 to 1.15 for eight in ten. Most bulk selenides read about 0.7, as did Ge₂Sb₂Te₅, the best-measured film, while one laboratory's films and two Te-rich glasses mostly read high. It followed the changes among bulk Ge–Ga–Se glasses, but among like tellurides it did worse than assuming none. Other temperatures are unchecked, and many such glasses soften or crystallise below 600 K.", "at_300_k_w_per_m_k": 0.144, "along_x_y_and_z_at_300_k_w_per_m_k": [0.136, 0.169, 0.128], "by_temperature_w_per_m_k": {"100 K": 0.134, "150 K": 0.14, "200 K": 0.142, "250 K": 0.143, "300 K": 0.144, "400 K": 0.145, "500 K": 0.145, "600 K": 0.145}}, "dielectric_response": {"method": "Perturbation theory in r²SCAN+rVV10 by our DFT code, on one shifted k-point, with the ions' part from the harmonic modes at Γ. One soft mode can dominate that part in a cell.", "known_error": "These weren't checked against measurements, and defect levels in a quenched cell's gap can inflate them. In 99 chalcogenide cells the electronic constant was a median 6% above that of a method in VASP, and the static one 9%. In this cell, the program warned that the k-points may be too few for this response.", "electronic_dielectric_constant": 13.2, "static_dielectric_constant": 29.7, "mean_born_charges_e": {"Ge": 2.2, "Se": -1.78, "Te": -0.94}}, "run_times": ["r²SCAN+rVV10 relaxation, perturbation theory with a field and Allen–Feldman sums in our DFT code (100 atoms): 2,873 s on 16 vCPUs (AMD EPYC)."]}